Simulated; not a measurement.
{"formula": "V2Se3", "space_group": "C2/c", "property": "magnetic ground state among collinear orders", "method": {"name": "r²SCAN", "program": "dft", "known_error": "On metals of V to Ni other than oxides and halides in our tests, it told rightly whether a magnet has a net moment or is an antiferromagnet in 82 of 96, made strong magnets' net moments 14% too large on average, and gave moments to 13 of 22 that have no magnetic order. Its competing phases and elements may have used any of our builds. Put on one zero, their energies agreed within 0.13 meV per atom in nine of ten, but about one magnetic run in fifty ended in another state."}, "notes": ["The moments are spins alone, and a site's is that within a sphere whose radius is about 0.4 of its atom's shortest bond.", "A label such as Se1 counts that element's sites, in the structure's order.", "The polarisation is averaged over about 0.1 eV.", "Without a U, r²SCAN can turn an insulating sulfide or selenide with moments into a metal, as r²SCAN did GaV₄S₈ in our tests, though most such metals had no gap in HSE06 either.", "r²SCAN can give a metal moments that are too large, or that the real one lacks, and can choose the wrong order.", "r²SCAN's large moments on V made several metals' volumes over 5% too large in our tests."], "caution": "Some of these results are doubtful; see the notes after them.", "values": {"magnetic_order": "ferromagnetic", "kind_of_order_is_decided_in_this_method": true, "net_moment_μB_per_formula_unit": 4.0, "magnetisation_T": 0.47, "site_moments_μB": {"V": 1.92, "Se1": -0.16, "Se2": -0.15}, "spin_polarisation_at_fermi_level_percent": 100, "whole_band_gap_of_the_insulating_spin_eV": 0.96, "list_of_orders": [{"order": "parallel spins", "energy_meV_per_magnetic_atom": 0}, {"order": "spins opposed in none of the V–V pairs at 3.03 Å, half at 3.37 Å, none at 3.92 Å, 1/3 at 4.52 Å, none at 4.67 Å and half at 4.78 Å", "energy_meV_per_magnetic_atom": 62}, {"order": "spins opposed in none of the V–V pairs at 3.03 Å, none at 3.37 Å, all at 3.92 Å, none at 4.52 Å, all at 4.67 Å and none at 4.78 Å", "energy_meV_per_magnetic_atom": 73}, {"order": "spins opposed in none of the V–V pairs at 3.03 Å, half at 3.37 Å, none at 3.92 Å, 2/3 at 4.52 Å, none at 4.67 Å and half at 4.78 Å", "energy_meV_per_magnetic_atom": 91}, {"order": "spins opposed in all of the V–V pairs at 3.03 Å, all at 3.37 Å, none at 3.92 Å, 1/3 at 4.52 Å, all at 4.67 Å and none at 4.78 Å", "energy_meV_per_magnetic_atom": 112}]}, "structure": {"cell": {"a": 11.203, "b": 6.223, "c": 6.904, "beta": 123.8}, "sites": [["V", "8f", 0.08, 0.2343, 0.0132], ["Se", "4e", 0, 0.4269, 0.25], ["Se", "8f", 0.1697, 0.0858, 0.7725]], "relaxed_in": "r²SCAN", "starting_structure": "a calculated one from the Alexandria database"}, "ground_state": {"method": "r²SCAN", "program": "dft", "energy_above_hull_meV_per_atom": 33}, "notes_on_the_results": {"notes": ["By their coarse meshes of k-points, the list's energies can be several meV off.", "Another structure of this formula, one built by analogy in space group P-1, lies 29 meV per atom below the crystal.", "This is the lowest state found from 12 collinear starts. The list's distances and energies, per V, are from rougher runs with fewer k-points, on the structure relaxed from parallel spins. With the two compared states relaxed and with the full k-points, the best other state of short period (spins opposed in none of the pairs at 3.03 Å, none at 3.37 Å, all at 3.92 Å, none at 4.52 Å, all at 4.67 Å and none at 4.78 Å) lies 60 meV per V higher. An order that turns over less often, as with two layers up and two down, or unevenly, as with one spin in four, lies closer to parallel spins, at +37 meV per V with the full k-points, but isn't counted as the best other state. The list leaves out further states, from +98 up.", "It is a half-metal, with its gap in the minority spin."]}}